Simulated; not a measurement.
{"film": "amorphous Ga–Zn oxide (Ga:Zn = 1:5)", "defect": "an oxygen vacancy", "method": "Plane-wave PAW DFT in VASP 6.6.1, with the potentials In_d, Ga_d_GW, Zn, O and H, at 450 eV, in a periodic amorphous cell of about 72 metal atoms, made self-consistent at the one k-point (¼, ¼, ¼). Each run begins with a rough one in PBEsol, which in a charged cell gives a BRMIX warning, as it starts from neutral atoms. Every run is a single point at a structure that r²SCAN relaxed in our DFT code, in a cell that a learned potential had quenched. A defect's structure is a minimum from a search about one site. It needn't be the lowest there, nor its charge the stable one. The cell has one defect for about 100 O, and a uniform background cancels any charge. Its O are matched to the perfect film's by the least movement, which also names any vacant site, and a distance from the defect is from the nearest of that site and its H. r²SCAN and LAK are meta-GGAs, and HSE06 is a screened hybrid. A shift is a core electron's binding energy, as XPS sees it, less its element's mean in the perfect cell. An initial-state shift has no hole, and is that of the depth of r²SCAN's 1s level, for the metals too. A shift with the hole comes from the cost in total energy of taking an electron from one atom's O 1s, In 3d, Ga 2p or Zn 2p shell and out of the cell, while the valence electrons relax, without spin, and the atoms and the other core electrons are held. That cost less the 1s level's depth is set against its mean over eight O, or two atoms of that metal, drawn at random from the perfect cell, and the difference is added to the initial-state shift. A defect's cell is aligned with the perfect one on the levels of the half of the atoms that lie furthest from the defect. The atoms described are any hydroxyl's O, the nearest metal to any H on metal and, where electrons are trapped, the nearby metal or pair of metals whose spheres gain most s electrons in r²SCAN. Beside an H, those must also match the metals that hold the electrons in our DFT code. If that leaves no O or no metal, the most changed one is added, which is that within 4 Å whose 1s level the defect moves most, up or down. In, Ga and Zn count as bonded to O within 2.65, 2.35 and 2.5 Å, and to H within 2.45, 2.2 and 2.25, and H to O within 1.3.", "film's_making": "The film is modelled by 7 cubic, periodic and stoichiometric cells of 150 atoms, with no surface and no hydrogen of their own. A learned potential cooled each from a melt, at 30 K/ps from 1,900 to 700 K, at no pressure. Most compositions were cooled more slowly, but those like this one then tend to crystallise. 1 more of this film's cells was dropped for beginning to crystallise. r²SCAN relaxed the cells to zero pressure, though a cube keeps a shear stress of about 1 GPa, and aged them: it put a vacancy (neutral, and +2) or a proton at each O, or a hydride beside each metal atom, relaxed, undid that and relaxed again, and kept any form that was over 0.04 eV lower with no O–O or metal–metal bond. A wider search can still find lower ones. A sputtered or ALD film isn't made so, and its structure may differ.", "known_errors": "An initial-state shift can have the wrong sign beside a defect: in our first 450 or so defects, r²SCAN's hole added 0.4 to 1.0 eV at a hydroxyl, and took 0.3 to 1.0 eV from a metal with trapped electrons, 0.2 ± 0.1 from a hydride's metal and 0.1 ± 0.2 from an O beside a vacancy. Beside a charged defect that was alone, with no free carriers, the shifts would be roughly 0.2 eV higher for each positive charge and lower for each negative one, which can be 100% of them, and that isn't added. The few drawn atoms leave the zero of the shifts with a hole unsure by about 0.04 eV, or 8% of a shift of 0.5 eV. In five defects' cells, a cutoff of 600 eV or four k-points moved r²SCAN's shifts by at most 0.01 eV, or 2% of their mean size. Between gases, such shifts were within about 5% of those of PySCF with all electrons, though each metal had only two or three gases. No larger cell was tried, and no second code has repeated a film.", "lab_check": "Against hydroxyls' measured O 1s shifts in eight crystalline hydroxides and oxyhydroxides, r²SCAN's were 14% (0.16 eV) off on average, mostly too small, which passes our bar of 25%. LAK's and HSE06's were 12% off. In amorphous InGaZnO₄, ZnGa₂O₄ and ZnAl₂O₄, seven separations of O 1s from a metal's line, less the same in that metal's own oxide, were 92% (0.23 eV) off in r²SCAN, which misses that bar, though the sources themselves scatter by 0.1 to 0.3 eV. The shifts of metal–metal bonds in GaSe and InSe had the right sign and were 33% too small, but are too few for a test. No shift at a vacancy or a hydride was checked.", "series": "XPS shifts: oxygen vacancies in amorphous Ga–Zn oxide (Ga:Zn = 1:5)", "cell": {"name": "cell 7, site 131", "atoms_with_no_defect": "Ga12 Zn60 O78", "side_Å": 12.29, "film's_density_g/cm³": 5.27}, "charge": "0", "metals_about_the_vacant_site_in_the_perfect_film": "GaZn3", "atoms_within_4_Å_of_the_defect_or_described_below,_by_their_numbers_in_this_cell,_xyz_in_Å": "the vacant site: 0.00 0.00 0.00; Ga 6: 0.80 1.38 0.04; Zn 17: -1.57 0.77 -0.05; O 77: 0.98 1.35 1.95; Zn 51: -0.14 -2.41 -0.87; O 142: -0.73 -2.42 0.97; Zn 63: 0.21 -1.55 2.27; O 111: 2.61 1.00 -0.63; O 138: -0.39 -1.36 -2.51; O 102: -2.00 1.10 1.87; Ga 4: -0.56 1.05 2.96; O 126: -3.16 -0.37 -0.39; O 97: 2.09 -1.64 1.98; O 132: 1.36 3.24 -0.30; Zn 67: -2.79 -2.13 0.42; O 115: -2.50 2.24 -1.38; Ga 10: 0.03 0.01 -3.69; O 129: 1.39 1.09 -3.24; Ga 2: 2.72 -2.60 0.54; O 125: 1.60 -3.37 -0.74; O 148: -0.06 -0.59 3.83; O 82: -2.17 -3.07 -1.24", "atoms": [{"line": "O 1s of atom 132", "is": "the most changed O within 4 Å", "neighbours_(and_how_many_O_each_metal_has)": "Ga at 1.84 Å (4 O), Ga at 1.88 Å (4 O), Ga at 1.97 Å (3 O)", "from_the_defect_Å": 3.52, "in_the_perfect_film": "Ga at 1.87 Å (4 O), Ga at 1.90 Å (4 O), Ga at 1.92 Å (4 O)", "moved_from_there_Å": 0.16, "initial-state_shift_in_r²SCAN_eV": -0.05, "of_which_the_change_from_the_perfect_film_eV": -0.34, "shift_with_the_hole_eV": {"r²SCAN": 0.18, "LAK": 0.22, "HSE06": 0.23}}, {"line": "Ga 2p of atom 6", "is": "a metal with a share of the trapped electrons", "neighbours": "O at 1.91, 1.97 and 1.97 Å; nearest metal Zn at 2.44 Å", "from_the_defect_Å": 1.59, "in_the_perfect_film": "O at 1.82, 1.83, 1.87 and 1.92 Å; nearest metal Ga at 2.78 Å", "moved_from_there_Å": 0.52, "s_electrons_gained_in_r²SCAN": 0.12, "initial-state_shift_in_r²SCAN_eV": 0.02, "of_which_the_change_from_the_perfect_film_eV": -0.19, "shift_with_the_hole_eV": {"r²SCAN": -0.34, "LAK": -0.35, "HSE06": -0.4}}, {"line": "Zn 2p of atom 17", "is": "a metal with a share of the trapped electrons", "neighbours": "O at 1.99, 2.00 and 2.19 Å; nearest metal Ga at 2.44 Å", "from_the_defect_Å": 1.75, "in_the_perfect_film": "O at 1.92, 1.96, 1.96 and 2.06 Å; nearest metal Ga at 3.03 Å", "moved_from_there_Å": 0.24, "s_electrons_gained_in_r²SCAN": 0.08, "initial-state_shift_in_r²SCAN_eV": 0.62, "of_which_the_change_from_the_perfect_film_eV": 0.79, "shift_with_the_hole_eV": {"r²SCAN": 0.1, "LAK": 0.06, "HSE06": 0.04}}], "other_atoms_within_4_Å": {"columns": "the atom (and its neighbours), its distance from the defect in Å, its initial-state shift in r²SCAN, and the change in that from the perfect film, in eV", "rows": ["O 77 (Ga2Zn) 2.56 -0.15 -0.04", "Zn 51 (4 O) 2.56 0.64 0.28", "O 142 (Zn4) 2.71 0.23 0.28", "Zn 63 (3 O, was 4 O) 2.75 0.70 0.41", "O 111 (Ga3) 2.86 0.02 -0.23", "O 138 (Ga2Zn) 2.88 0.26 -0.03", "O 102 (GaZn2) 2.95 -0.27 0.00", "Ga 4 (4 O) 3.19 -0.21 0.08", "O 126 (Zn4) 3.21 -0.07 0.14", "O 97 (Ga2Zn) 3.31 0.34 0.04", "Zn 67 (4 O) 3.53 0.17 0.26", "O 115 (Ga2Zn2, was Ga2Zn) 3.63 0.81 0.18", "Ga 10 (4 O) 3.69 -0.05 -0.05", "O 129 (GaZn2) 3.69 -0.30 -0.11", "Ga 2 (4 O) 3.80 0.22 0.06", "O 125 (GaZn3) 3.80 0.91 0.12", "O 148 (GaZn3, was GaZn2) 3.87 0.11 0.27", "O 82 (GaZn3) 3.96 0.11 0.24"]}, "initial-state_shifts_in_r²SCAN_of_the_cell's_77_O": {"mean_change_from_the_perfect_film_of_the_13_within_4_Å_eV": 0.04, "greatest_eV": {"here": 0.91, "at_the_same_sites_in_the_perfect_film": 0.79}, "number_over_+0.8_eV": {"here": 2, "at_the_same_sites_in_the_perfect_film": 0}}, "mean_seconds_for_one_hole_on_16_vCPUs,_with_the_last_two_starting_from_r²SCAN's_orbitals": {"the start in PBEsol": 196, "r²SCAN": 241, "LAK": 320, "HSE06": 2345}, "run_times": ["r²SCAN ground state, with core levels and field gradients, in VASP, 2 runs (149 to 150 atoms): 495 to 501 s each on 16 vCPUs (AMD EPYC, Intel Xeon).", "single points with a core hole in r²SCAN, then LAK, then HSE06, in VASP, 3 runs (149 atoms): 2,859 to 3,554 s each on 16 vCPUs (AMD EPYC, Intel Xeon).", "LAK ground state, with core levels and field gradients, in VASP (149 atoms): 318 s on 16 vCPUs (AMD EPYC).", "HSE06 ground state, with core levels and field gradients, in VASP (149 atoms): 2,998 s on 16 vCPUs (AMD EPYC)."]}